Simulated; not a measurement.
{"formula": "Ba2Al6O11", "space_group": "Pnnm", "property": "surface energy and band edges", "of": {"face": "(0 1 0)", "terminations": ["2 Al, with O at 0.37 Å beneath it as cut", "Ba, with 2 O at 0.26 Å beneath it as cut"]}, "method": {"name": "r²SCAN on a slab, with HSE06 for the band edges that are marked so", "program": "dft", "known_error": "In our tests on ten faces, ionisation energies were on average 0.4 eV off in HSE06 and 0.8 in r²SCAN, and up to 1.1 and 1.7 too low (MgO), and seven faces' affinities 0.3 and 0.4 eV off on average, and up to 0.9 and 1.2; the surface energy is untested."}, "notes": ["The band edges are the crystal's own, and leave out the face's states in the gap, which either side may hold.", "The cut breaks 14.4 Ba–O (2.59 to 2.99 Å) and 4.8 Al–O (1.76 Å) bonds per nm², for the two new faces together.", "The slab's two sides differ, so its energy and stress are their means, and any pair of numbers is in the order of the terminations.", "The slab is bare and stoichiometric. A learned potential (PET-OMat) chose its cut and starting positions, from which r²SCAN relaxed it, with its middle held. A reconstruction may have been missed.", "The remaining notes are on the crystal's structure and ground state.", "The gap in r²SCAN is typically 20 to 30% too narrow, by our tests."], "caution": "Some of these results are doubtful; see the notes after them.", "structure": {"cell": {"a": 4.923, "b": 22.766, "c": 8.483}, "sites": [["Ba", "4g", 0.0305, 0.1558, 0], ["Ba", "4g", 0.3936, 0.6386, 0], ["Al", "2a", 0, 0, 0], ["Al", "2c", 0, 0.5, 0], ["Al", "4e", 0, 0, 0.3327], ["Al", "8h", 0.011, 0.4274, 0.3194], ["Al", "8h", 0.1129, 0.2869, 0.2039], ["O", "4g", 0.0649, 0.2953, 0], ["O", "4g", 0.3274, 0.4579, 0], ["O", "4g", 0.3338, 0.0565, 0], ["O", "8h", 0.011, 0.3501, 0.3058], ["O", "8h", 0.0365, 0.7792, 0.2644], ["O", "8h", 0.1519, 0.9538, 0.1626], ["O", "8h", 0.1763, 0.5461, 0.1601]], "relaxed_in": "r²SCAN", "starting_structure": "a guess, made by putting other elements into another crystal's structure, and relaxing or resizing it with learned potentials", "slab": {"atoms": 152, "thickness_A": 45.5, "surface_cell": {"a": 4.92, "b": 8.48, "gamma": 90.0}}}, "values": {"mean_surface_energy_J_per_m2": 1.49, "ionisation_energy_eV": [6.73, 3.95], "electron_affinity_eV": [1.75, -1.04], "ionisation_energy_hse06_eV": [7.49, 4.66], "electron_affinity_hse06_eV": [1.52, -1.31], "filled_surface_states_above_valence_top_eV": 0.61, "mean_tensile_surface_stress_averaged_over_directions_N_per_m": -0.3, "outer_atoms_move_out_from_slab_middle_A": [{"Al": -0.34}, {"Ba": -0.26}]}, "ground_state": {"method": "r²SCAN", "program": "dft", "energy_above_hull_meV_per_atom": 0, "magnetic_order": "none"}, "notes_on_the_results": {"notes": ["The slab's lowest empty level lies 1.6 eV below the crystal's conduction band. It isn't counted as a state of the face, since it is bound by under 0.7 eV, if at all, and so probably spreads into the vacuum.", "Another cut of this face, which the learned potential puts about as low or lower, wasn't calculated to the end or failed a check."]}, "run_times": {"this_property": ["The learned potential PET-OMat, first guess at the structure, which DFT may not use (76 atoms): 13 s on 4 vCPUs (AMD EPYC).", "The learned potential PET-OMat, screening and relaxations of candidate slabs, 8 runs: from 7 s (at most 128 atoms) to 10 min (at most 200 atoms, 4 faces) on 16 vCPUs, summing to 30 min.", "r²SCAN single point, 23 runs: from 16 s (76 atoms, 15 k-points) to 20 min (228 atoms, 33 k-points, cell with vacuum) on 16 vCPUs, summing to 1.8 h.", "r²SCAN relaxation in a fixed cell, 4 runs (cell with vacuum): from 35 s (76 atoms, 8 k-points, 7 steps) to 3.6 min (228 atoms, 4 k-points, 8 steps) on 16 vCPUs (Intel Xeon), summing to 8.0 min.", "r²SCAN single point with band energies, 4 runs: from 16 s (76 atoms, 8 k-points, bands at 1 k-point) to 5.2 min (228 atoms, 5 k-points, bands at 14 k-points, cell with vacuum) on 16 vCPUs (Intel Xeon), summing to 9.6 min.", "HSE06 single point (76 atoms, 8 k-points): 50 s on 32 vCPUs (Intel Xeon).", "HSE06 single point, 2 runs (cell with vacuum): 2.6 min (76 atoms, 6 k-points) and 4.7 min (152 atoms, 3 k-points) on 16 vCPUs (Intel Xeon).", "Together these used 44 vCPU-hours.", "These runs were for 6 cuts of its faces together."]}}